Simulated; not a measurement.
{"formula": "C24H30Cl2N2O6", "space_group": "P-1", "property": "effective masses", "method": {"name": "r²SCAN+rVV10 without spin–orbit coupling or phonons, as the bare bands' conductivity masses, averaged over each edge's carriers at 300 K", "program": "The DFT code and BoltzTraP2 26.3.1"}, "notes": ["A carrier's mass is the harmonic mean over directions.", "The distance to the next band is the least at one k-point, among the states within 0.1 eV of the edge.", "A density-of-states mass gives the effective density of states at 300 K, and can lie under the conductivity mass where a band isn't parabolic.", "Coordinates of k are in the reciprocal axes of the conventional cell.", "The remaining notes are on the crystal's structure and ground state.", "In a crystal of molecules, the gap in r²SCAN+rVV10 was typically 35 to 45% narrower than by G₀W₀ in our tests."], "structure": {"cell": {"a": 4.997, "b": 8.067, "c": 15.766, "alpha": 75.39, "beta": 89.38, "gamma": 74.97}, "sites": [["C", "2i", 0.0116, 0.4238, 0.3103], ["C", "2i", 0.0633, 0.4927, 0.5448], ["C", "2i", 0.0847, 0.7692, 0.0551], ["C", "2i", 0.1025, 0.3224, 0.1698], ["C", "2i", 0.1022, 0.0356, 0.753], ["C", "2i", 0.1108, 0.0725, 0.834], ["C", "2i", 0.116, 0.813, 0.1398], ["C", "2i", 0.1352, 0.883, 0.3023], ["C", "2i", 0.1375, 0.4074, 0.4005], ["C", "2i", 0.2178, 0.3262, 0.2567], ["C", "2i", 0.356, 0.7371, 0.1953], ["C", "2i", 0.3649, 0.7709, 0.277], ["H", "2i", 0.0609, 0.436, 0.7253], ["H", "2i", 0.1342, 0.3518, 0.58], ["H", "2i", 0.1712, 0.629, 0.6823], ["H", "2i", 0.2085, 0.2667, 0.4361], ["H", "2i", 0.2084, 0.2218, 0.0709], ["H", "2i", 0.2485, 0.5431, 0.5363], ["H", "2i", 0.2779, 0.946, 0.7332], ["H", "2i", 0.2962, 0.0131, 0.8771], ["H", "2i", 0.3049, 0.188, 0.2935], ["H", "2i", 0.2871, 0.6639, 0.9611], ["H", "2i", 0.3231, 0.4573, 0.3928], ["H", "2i", 0.396, 0.3826, 0.2433], ["H", "2i", 0.5028, 0.693, 0.04], ["H", "2i", 0.4528, 0.2902, 0.6787], ["H", "2i", 0.465, 0.3533, 0.8232], ["O", "2i", 0.1353, 0.601, 0.8602], ["O", "2i", 0.1541, 0.2005, 0.9789], ["O", "2i", 0.2882, 0.2255, 0.1294], ["N", "2i", 0.3111, 0.6952, 0.0188], ["Cl", "2i", 0.1469, 0.9204, 0.4061]], "relaxed_in": "r²SCAN+rVV10", "starting_structure": "a measured one from the Crystallography Open Database"}, "values": {"electron_mass_mₑ": 4.3, "electron_masses_by_direction_mₑ": {"at 4° from a": 1.8, "at 5° from [1−1−1]": 10, "at 25° from the normal to the ac plane": 28}, "electron_density_of_states_mass_mₑ": 5.0, "effective_density_of_conduction_states_at_300_K_per_cm3": 2.8e+20, "conduction_bottom_at": "zone-boundary point k = (0.5, 0, −0.5)", "distance_to_the_next_conduction_band_eV": 0.0, "hole_mass_mₑ": 14, "hole_masses_by_direction_mₑ": {"at 3° from [111]": 11, "at 31° from a": 14, "at 27° from [1−10]": 21}, "hole_density_of_states_mass_mₑ": 8.6, "effective_density_of_valence_states_at_300_K_per_cm3": 6.4e+20, "valence_top_at": "zone-boundary point k = (0, 0.5, 0)", "distance_to_the_next_valence_band_eV": 0.02}, "ground_state": {"method": "r²SCAN+rVV10", "program": "dft", "energy_above_hull_meV_per_atom": 162, "magnetic_order": "none"}, "notes_on_the_results": {"notes": ["The remaining notes are on the crystal's structure and ground state.", "Its volume ends 6% smaller than in the measured structure from which it began. The calculation leaves out thermal and zero-point expansion."], "on_the_method": {"known_error": "We have no test on crystals of molecules or on bands as narrow as its electrons' and holes', whose masses depend strongly on the functional, and whose real carriers often hop as small polarons."}}, "run_times": {"this_property": ["r²SCAN+rVV10 single point with band energies, 5 runs (64 atoms, 24 k-points): from 24 s (bands at 51 k-points) to 58 s (bands at 320 k-points) on 16 vCPUs (Intel Xeon), summing to 3.4 min.", "BoltzTraP2, band interpolation and Boltzmann transport (64 atoms, 8 bands, 348 irreducible k-points): 5 s on 4 vCPUs (AMD EPYC).", "Together these used 55 vCPU-minutes."]}}